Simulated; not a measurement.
{"formula": "FeRhAl2", "space_group": "P4/mmm", "property": "magnetic moments under pressure", "method": {"name": "r²SCAN, from cells of slightly less and more volume with the shape and atoms relaxed, at 0 K", "program": "dft", "known_error": "In our tests of r²SCAN on three strongly magnetic metals, the net moment's fall with pressure was within 12% of the measured one in two of them, but three times too small in YFe₂, and in 29 crystals whose d ln m/d ln V was 1 or more, another meta-GGA found no magnetic order in half, and typically differed by a factor of two in the rest."}, "notes": ["The remaining notes are on the crystal's structure and ground state.", "r²SCAN puts the magnetic metals Cr, Fe and Co too low in energy beside many of their compounds, so one that has been made can seem unstable, most of all where that element is among its competing phases.", "r²SCAN can give a metal moments that are too large, or that the real one lacks, and can choose the wrong order."], "structure": {"cell": {"a": 2.884, "c": 6.221}, "sites": [["Fe", "1a", 0, 0, 0], ["Rh", "1b", 0, 0, 0.5], ["Al", "2h", 0.5, 0.5, 0.2508]], "relaxed_in": "r²SCAN", "starting_structure": "a calculated one from the Alexandria database"}, "values": {"log_moment_slope_with_log_volume": 1.6, "hydrostatic_bulk_modulus_GPa": 162}, "ground_state": {"method": "r²SCAN", "program": "dft", "energy_above_hull_meV_per_atom": 35, "magnetic_order": "antiferromagnetic"}, "notes_on_the_results": {"notes": ["With 2% less and more volume (steps of 0.02 in ln V), and the shape and atoms relaxed, in the same magnetic order, the pressure changes by +3.39 and −3.10 GPa, which is a bulk modulus of 162 GPa. Each 1% of volume changes a by 0.29% and c by 0.42%.", "The integral of the spin density's size, which is 0.64 μB per atom, changes by −3.23% when squeezed and by +3.16% when stretched, so d ln m/d ln V is 1.60."]}, "run_times": {"this_property": ["r²SCAN relaxation in a fixed cell, 5 runs (8 atoms, 810 k-points, spin-polarised): from 6 s (1 step) to 14 s (3 steps) on 16 vCPUs (AMD EPYC), summing to 47 s."]}}